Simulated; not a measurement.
{"step": "AlH2(CH3)* → AlH(CH3)* + H*", "face": "RuAl(110)", "about": "Part of a network of reactions for the thermal atomic layer deposition of RuAl on itself. The slab was cut from the crystal at rev-vdW-DF2's lattice (a = 2.993 Å), and is 6.3 Å thick, with its lowest 50% of atoms held and Al and Ru outermost. In rev-vdW-DF2 its surface energy is 42% above that of the lowest face that was tried, (100), at chemical potentials midway between those of the film's equilibria with its two neighbouring solids. In rev-vdW-DF2's tests of this slab with Cl, CO and an adatom, a finer k-mesh than the energies' moved an energy of adsorption by up to 0.007 eV (0.4%), a wider cell (where the site was the same) by 0.01 eV (0.6%), and more held layers by 0.05 eV (2.7%), where the percentages are of those energies' mean size. The clean slab has no moment in rev-vdW-DF2, but r²SCAN+rVV10 has a magnetic state that is 1 meV an atom lower, which isn't used.", "method": "Plane-wave PAW DFT in our DFT code. rev-vdW-DF2 made the structures and vibrations, from starts that learned potentials proposed, and r²SCAN+rVV10, optB88-vdW and RPBE are single points on those structures. optB88-vdW is close kin to rev-vdW-DF2, so their agreement shows little, and RPBE has no dispersion, so it binds large fragments too weakly. A star marks what is adsorbed. Each fragment is alone in its cell on a clean face, where a film that grows is crowded and rough. Energies are electronic, with no zero-point energy unless they say so. The slab is Al32Ru32, with its lowest 32 atoms held, in a cell of 1.01 nm² by 25 Å, with a dipole correction. Its k-mesh is 2×2 shifted for structures and 3×3 for energies, which are extrapolated from a Gaussian smearing of 0.2 eV. Each energy had a search for lower electronic states. rev-vdW-DF2's also tested for a magnet, and the other methods have spin only where it found one. Wavenumbers are with the slab held still, so by the reduced mass the stretch of a bond to one of its atoms is too low, by up to about half where that atom is much the lighter. Reactants and products are each at their lowest found, and apart, from runs that aren't among those timed here. Free molecules and solids were relaxed in rev-vdW-DF2 too, in cells and meshes of their own, and each method has one cutoff for them and the slab. Atoms count as bonded within 1.22 times the sum of their covalent radii plus 0.1 Å, and hollows of different stacking aren't told apart.", "search": "The learned potential PET-MAD began 18 scans and 40 guesses with the bonds half made, and refined the lowest, which it also tried at 24 other places. Another learned potential climbed from 32 copies of the lowest tops. DFT tried 1 of the lowest paths, and a lower one may exist. Moves between sites and conformers are taken to be faster than the step. One calculator jumped between all these structures, which is the likely cause of any warning on its trajectory's energy.", "known_errors": ["Against 15 barriers of small molecules on Ru, Rh, Ir and NiAl, derived from measurements (three are those of functionals that match molecular beams, one of them RPBE), the mean absolute error was 0.41 eV (46% of the mean size) in rev-vdW-DF2, 0.50 (55%) in r²SCAN+rVV10, 0.35 (39%) in optB88-vdW and 0.16 (18%) in RPBE. On average rev-vdW-DF2 put the 7 from the gas 0.56 eV (77%) too low, the 5 splittings on the surface 0.29 eV (31%) too low and the 3 recombinations 0.28 eV (22%) too high. In rev-vdW-DF2, 29 differences between them of over 0.2 eV (0.87 on average) were 58% off, and 86% had the right sign. So rev-vdW-DF2 missed our pass mark (0.2 eV and 25%, with differences under 50% off and 85% right in sign). RPBE met it. Trends between faces are barely tested. No measured case had a halogen, a precursor or a large ligand, or was on Mo or a silicide.", "In all 26 whole reactions that were checked against tabulated enthalpies (of metal halides, carbonyls and RuO₄), all four methods put the way from the gaseous precursor to the film too far uphill, by a mean 1.6 to 1.9 eV a molecule (47% to 57% of the mean size). Their spread doesn't show this error, and how it's shared among the steps is unknown.", "A random 162 steps were searched again on PET-MAD alone, about three times as hard and from another seed. In rev-vdW-DF2 its top was over 0.1 eV lower (about 14% of a typical barrier) in 24, and that much higher in 11. Only 10 of the lower ones were converged saddles that lead to the products, and those were at most 0.5 eV lower.", "As a test of the program alone, VASP made r²SCAN+rVV10 single points on the same structures for 1099 steps of smaller fragments without spin. Its barriers differed from our DFT code's by a mean 0.004 eV (0.6% of their mean size), and by at most 0.03."], "outcome": "The top is a saddle that was converged on DFT's forces, with a negative curvature along its mode. DFT relaxations from its two sides gave the structures before and after it. Those could stop at 0.05 eV/Å, so either may be a shelf and no true minimum. The Al–H distance is already 2.04 Å in the minimum before this saddle, as such a bond is stretched in the reactant too.", "top_above_the_reactants_eV": {"rev-vdW-DF2": 0.03, "r²SCAN+rVV10": 0.03, "optB88-vdW": 0.03, "RPBE": 0.03, "range": "0.00 eV, of values near zero (0.00 eV without RPBE)"}, "top_above_the_free_molecule_eV": {"rev-vdW-DF2": -3.91, "r²SCAN+rVV10": -4.39, "optB88-vdW": -3.73, "RPBE": -3.33, "range": "1.06 eV, 28% of their mean size (0.66 eV without RPBE)", "signs": "agree"}, "reaction_energy_eV": {"rev-vdW-DF2": 0.02, "r²SCAN+rVV10": -0.01, "optB88-vdW": 0.03, "RPBE": 0.05, "range": "0.06 eV, of values near zero (0.04 eV without RPBE)", "signs": "too near zero to tell"}, "rates": {"about": "By transition-state theory, at kT/h over the highest in free energy of the top and the two sides, with no tunnelling, diffusion or count of equivalent paths. Where two fragments meet, a constant is per site, and is to be multiplied by both coverages. The adsorbate's atoms vibrate harmonically on a rigid slab, with imaginary modes and those under 50 cm⁻¹ raised to that, which understates the entropy of what is loosely bound.", "°C": [200, 300, 400], "forward": {"rev-vdW-DF2_zero_point_change_to_the_top_eV": -0.04, "rev-vdW-DF2_prefactor_over_the_top_at_300_°C_per_s": "8.8e+12", "log10_rate_constant_per_s": {"rev-vdW-DF2": [12.4, 12.5, 12.5], "r²SCAN+rVV10": [12.6, 12.7, 12.7], "optB88-vdW": [12.2, 12.4, 12.5], "RPBE": [12.1, 12.2, 12.3], "range": [0.5, 0.5, 0.4], "range_without_RPBE": [0.4, 0.3, 0.2]}}, "backward": "In every method its free energy only falls, so it's at the theory's ceiling of kT/h, about 1e13 per s.", "from_the_gas": {"about": "Of an ideal gas that is trapped at every collision, and then either leaves or takes this step, on 15 sites a nm².", "collisions_per_site_and_s_at_10_Pa": [12000.0, 11000.0, 10000.0], "log10_chance_per_collision": {"rev-vdW-DF2": [0.0, 0.0, 0.0], "r²SCAN+rVV10": [0.0, 0.0, 0.0], "optB88-vdW": [0.0, 0.0, 0.0], "RPBE": [0.0, 0.0, 0.0], "range": [0.0, 0.0, 0.0], "range_without_RPBE": [0.0, 0.0, 0.0]}}}, "in_rev-vdW-DF2": {"apart": {"AlH2(CH3)*": "Al to 2 Al and 2 Ru; H to 1 Ru (×2)", "AlH(CH3)*": "Al to 2 Al and 2 Ru; H to 1 Ru", "H*": "H to 2 Ru"}, "along_the_path": {"before": {"eV_against_the_top_on_the_structures_mesh": -0.02, "parting_Al1–H7_Å": 2.04, "bonded": "Al to 2 Al and 2 Ru; H to 1 Ru (×2)"}, "top": {"eV_against_the_top_on_the_structures_mesh": 0.0, "parting_Al1–H7_Å": 2.44, "bonded": "Al to 2 Al and 2 Ru; H to 1 Ru (×2)"}, "after": {"eV_against_the_top_on_the_structures_mesh": -0.11, "parting_Al1–H7_Å": 3.08, "bonded": "Al to 2 Al and 2 Ru; H to 1 Ru; H to 2 Ru"}}, "at_the_top": {"bonds_to_the_slab_Å": {"Al1–Ru(s)": [2.45, 2.48], "Al1–Al(s)": [2.9, 2.92], "H6–Ru(s)": [1.67], "H7–Ru(s)": [1.66]}, "own_bonds_Å": {"Al1–C2": 1.95, "C2–H3": 1.1, "C2–H4": 1.1, "C2–H5": 1.1, "Al1–H6": 2.0}, "bader_charge_e": 0.65, "bader_charges_e": {"Al1": 1.91, "C2": -0.73, "H3": 0.01, "H4": 0.01, "H5": 0.01, "H6": -0.34, "H7": -0.21}, "work_function_eV": {"clean": 4.91, "with_it": 4.75}, "d_band_centre_of_the_bonded_atoms_when_clean_eV": -0.83, "largest_move_of_a_slab_atom_Å": 0.14, "wavenumbers_cm-1": "368i 29 54 97 166 191 207 253 256 611 624 652 661 1175 1396 1398 1759 1767 2933 3004 3021", "structure_Å": "Al1 0.00 0.00 1.99; C2 0.05 0.09 3.94; H3 -0.80 0.68 4.31; H4 0.97 0.58 4.29; H5 -0.01 -0.91 4.39; H6 -1.16 -1.60 1.72; H7 1.45 1.90 1.49; Al(s) -1.75 1.17 -0.03; Al(s) 1.67 -1.25 -0.03; Ru(s) 0.88 1.25 0.07; Ru(s) -0.93 -1.31 0.09"}}, "notes": ["No barrier was sought between the gas and its adsorbed state."], "run_times": ["a search for a fragment's poses with the learned potential PET-MAD (71 atoms): 119 s on 16 vCPUs (Intel Xeon).", "a search for a step's saddles with the learned potential PET-MAD (71 atoms): 424 s on 16 vCPUs (Intel Xeon).", "rev-vdW-DF2 search for a saddle and its ends in our DFT code, with the learned potential PET-MAD choosing the steps, 2 runs (71 atoms): 146 to 203 s each on 16 vCPUs (AMD EPYC, Intel Xeon).", "rev-vdW-DF2 relaxation of a slab in our DFT code (64 atoms): 22 s on 16 vCPUs (AMD EPYC).", "rev-vdW-DF2 single point on a slab in our DFT code, with a search for lower electronic states, 3 runs (64 to 71 atoms): 15 to 615 s each on 16 vCPUs (AMD EPYC, Intel Xeon).", "r²SCAN+rVV10 single point on a slab in our DFT code, with a search for lower electronic states, 2 runs (64 to 71 atoms): 202 to 284 s each on 16 vCPUs (Intel Xeon).", "optB88-vdW single point on a slab in our DFT code, with a search for lower electronic states, 2 runs (64 to 71 atoms): 29 to 114 s each on 16 vCPUs (AMD EPYC, Intel Xeon).", "RPBE single point on a slab in our DFT code, with a search for lower electronic states, 2 runs (64 to 71 atoms): 24 to 88 s each on 16 vCPUs (AMD EPYC, Intel Xeon).", "searches for saddles and their ends with a learned potential, and not DFT (71 atoms): 5 s on one shared H100.", "rev-vdW-DF2 force constants of an adsorbate by finite differences in our DFT code, 2 runs (71 atoms): 426 to 439 s each on 16 vCPUs (AMD EPYC, Intel Xeon)."]}